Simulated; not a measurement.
{"formula": "TiCo4Rh", "space_group": "F-43m", "property": "magnetic ground state among collinear orders", "method": {"name": "r²SCAN", "program": "dft", "known_error": "On metals of V to Ni other than oxides and halides in our tests, it told rightly whether a magnet has a net moment or is an antiferromagnet in 82 of 96, made strong magnets' net moments 14% too large on average, and gave moments to 13 of 22 that have no magnetic order. Its competing phases and elements may have used any of our builds. Put on one zero, their energies agreed within 0.13 meV per atom in nine of ten, but about one magnetic run in fifty ended in another state."}, "notes": ["The moments are spins alone, and a site's is that within a sphere whose radius is about 0.4 of its atom's shortest bond.", "Moments that are too large can reverse the polarisation's sign, as they do in iron.", "r²SCAN puts the magnetic metals Cr, Fe and Co too low in energy beside many of their compounds, so one that has been made can seem unstable, most of all where that element is among its competing phases.", "In our tests r²SCAN made most magnetic metals' net moments too large, a few by over half. A weak moment can be several times too large, and even a large one may not be real."], "caution": "Some of these results are doubtful; see the notes after them.", "structure": {"cell": {"a": 6.633}, "sites": [["Ti", "4a", 0, 0, 0], ["Co", "16e", 0.6251, 0.6251, 0.6251], ["Rh", "4c", 0.25, 0.25, 0.25]], "relaxed_in": "r²SCAN", "starting_structure": "a calculated one from the Alexandria database"}, "values": {"magnetic_order": "ferrimagnetic", "kind_of_order_is_decided_in_this_method": true, "net_moment_μB_per_formula_unit": 6.8, "magnetisation_T": 1.09, "site_moments_μB": {"Ti": -0.78, "Co": 1.9, "Rh": 0.75}, "spin_polarisation_at_fermi_level_percent": -37, "list_of_orders": [{"order": "the ground state's order (spins opposed in none of the Co–Co pairs at 2.35 Å, all of the Co–Ti pairs at 2.75 Å and none of the Co–Rh pairs at 2.75 Å)", "energy_meV_per_magnetic_atom": 0}, {"order": "spins opposed in 1/4 of the Co–Co pairs at 2.35 Å, 3/4 of the Co–Ti pairs at 2.75 Å and half of the Co–Rh pairs at 2.75 Å (0.2 μB on Ti and 0.2 μB on Rh)", "energy_meV_per_magnetic_atom": 195}, {"order": "spins opposed in 1/3 of the Co–Co pairs at 2.35 Å and 1/3 of the Co–Rh pairs at 2.75 Å (no moment on Ti and 0.2 μB on Rh)", "energy_meV_per_magnetic_atom": 210}]}, "ground_state": {"method": "r²SCAN", "program": "dft", "energy_above_hull_meV_per_atom": 56}, "notes_on_the_results": {"notes": ["By their coarse meshes of k-points, the list's energies can be several meV off.", "The polarisation is averaged over about 0.1 eV, and is negative since it favours the minority spin.", "This is the lowest state found from 16 collinear starts. The list's distances and energies, per Co, are from rougher runs with fewer k-points, on the structure relaxed from parallel spins. Some spins of a parallel start turned over by themselves, so there is no relaxed parallel state to compare with. The list leaves out further states, from +262 up.", "The ground state leaves out spin–orbit coupling, which is strong on Rh, and can change or remove the moments, and with them the order and any gap."]}}